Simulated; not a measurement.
{"formula": "NaCaRhCl6", "space_group": "P-31c", "property": "electric field gradients and quadrupole couplings", "method": {"name": "r²SCAN+rVV10", "program": "dft", "known_error": "In our tests on 74 crystals, 83 quadrupole couplings of various elements lay typically 10% from the measured ones, and within 25% four times in five, though small ones can be far off."}, "notes": ["The gradients are for atoms at rest. Vzz is the tensor's principal value of largest size. A coupling is the size of eQVzz/h, for the isotope's tabulated quadrupole moment Q (Stone, IAEA, INDC(NDS)-0833, 2021).", "The remaining notes are on the crystal's structure and ground state.", "In our tests on compounds of Rh, Ir, Pd, Pt or Au with oxygen or a halogen, the gap in r²SCAN+rVV10 was typically 30 to 50% narrower than HSE06's, which may itself be too wide."], "values": {"sites": {"Na": {"Vzz_1e21_V_per_m2": -0.063, "asymmetry": 0.0, "isotope": "23Na", "quadrupole_coupling_size_MHz": 0.157, "highest_NQR_line_MHz": 0.079}, "Ca": {"Vzz_1e21_V_per_m2": 1.45, "asymmetry": 0.0, "isotope": "43Ca", "quadrupole_coupling_size_MHz": 1.43, "highest_NQR_line_MHz": 0.307}, "Rh": {"Vzz_1e21_V_per_m2": -0.131, "asymmetry": 0.0}, "Cl": {"Vzz_1e21_V_per_m2": 18.4, "asymmetry": 0.35, "Vzz_axis": "towards a neighbouring Rh", "isotope": "35Cl", "quadrupole_coupling_size_MHz": 36.4, "highest_NQR_line_MHz": 18.6}}}, "structure": {"cell": {"a": 6.548, "c": 11.671}, "sites": [["Na", "2b", 0, 0, 0], ["Ca", "2c", "1/3", "2/3", 0.25], ["Rh", "2d", "2/3", "1/3", 0.25], ["Cl", "12i", 0.0417, 0.3764, 0.6309]], "relaxed_in": "r²SCAN+rVV10", "starting_structure": "a calculated one from the Alexandria database"}, "ground_state": {"method": "r²SCAN+rVV10", "program": "dft", "energy_above_hull_meV_per_atom": 37, "magnetic_order": "none"}, "notes_on_the_results": {"notes": ["By Löwdin's projections, Cl's p orbital along the axis of Vzz holds 1.62 electrons, and the two across it 1.92 each on average. These counts move charge from anions to cations, so they compare only between sites with like neighbours, and to about 0.03 electron. In our tests such counts followed large changes of a gradient, but not always those of about 10%."]}, "run_times": {"this_property": ["r²SCAN+rVV10 single point with electric field gradients (18 atoms, 144 k-points): 11 s on 16 vCPUs (Intel Xeon).", "r²SCAN+rVV10 single point (18 atoms, 144 k-points): 20 s on 16 vCPUs (Intel Xeon).", "Together these used 8.3 vCPU-minutes."]}}